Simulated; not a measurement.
{"formula": "CrTiWO6", "space_group": "P4_2nm", "property": "band gap and magnetic moments under pressure", "method": {"name": "r²SCAN+U (U = 1 eV on Cr, 1.4 eV on Ti and 3 eV on W), from cells of slightly less and more volume with the shape and atoms relaxed, at 0 K", "program": "dft", "known_error": "In our tests of r²SCAN on nine mostly stiff crystals without moments, the gap's dE/d ln V was on average 1.0 eV from the measured one and its dE/dP 7 meV per GPa, though a soft crystal's error per GPa can be many times that, and those tests say nothing of a magnet's slopes."}, "notes": ["The slopes leave out spin–orbit coupling, which can change them.", "The remaining notes are on the crystal's structure and ground state.", "The gap in r²SCAN+U may be too narrow, but a U on Mo or W can also open a gap in a crystal that is really a metal.", "The magnetic orders were compared without spin–orbit coupling, which is strong on W, and can change which is lowest.", "r²SCAN+U can choose the wrong magnetic order, or give one to a crystal that really has none."], "caution": "Some of these results are doubtful; see the notes after them.", "structure": {"cell": {"a": 4.573, "c": 9.117}, "sites": [["Cr", "2a", 0, 0, 0], ["Ti", "2a", 0, 0, 0.3384], ["W", "2a", 0, 0, 0.6665], ["O", "4c", 0.196, 0.196, 0.4956], ["O", "4c", 0.1961, 0.1961, 0.833], ["O", "4c", 0.2016, 0.2016, 0.167]], "relaxed_in": "r²SCAN+U (U = 1 eV on Cr, 1.4 eV on Ti and 3 eV on W)", "starting_structure": "a calculated one from the Alexandria database"}, "values": {"gap_slope_with_pressure_meV_per_GPa": -3.1, "gap_slope_with_log_volume_eV": 0.76, "least_direct_gap_slope_with_log_volume_eV": 0.53, "log_moment_slope_with_log_volume": 0.21, "hydrostatic_bulk_modulus_GPa": 241}, "ground_state": {"method": "r²SCAN+U", "program": "dft", "energy_above_hull_meV_per_atom": 6, "band_gap_eV": 1.2, "band_gap_with_spin_orbit_eV": 1.2, "magnetic_order": "ferromagnetic"}, "notes_on_the_results": {"notes": ["With 2% less and more volume (steps of 0.02 in ln V), and the shape and atoms relaxed, in the same magnetic order, the pressure changes by +5.06 and −4.60 GPa, which is a bulk modulus of 241 GPa. Each 1% of volume changes a by 0.37% and c by 0.26%.", "The r²SCAN+U gap changes by −16 meV when squeezed and by +15 meV when stretched, so dE/d ln V is 0.76 eV and dE/dP is −3.1 meV per GPa.", "The least direct gap changes by −11 meV when squeezed and by +10 meV when stretched, so its dE/d ln V is 0.53 eV and its dE/dP is −2.2 meV per GPa.", "The integral of the spin density's size, which is 0.47 μB per atom, changes by −0.39% when squeezed and by +0.43% when stretched, so d ln m/d ln V is 0.21. The net moment doesn't change.", "A slope of under 1 eV in the volume is within the method's error, so even its sign is unsure."]}, "run_times": {"this_property": ["r²SCAN+U relaxation in a fixed cell, 5 runs (18 atoms, 192 k-points, spin-polarised): from 32 s (2 steps) to 51 s (6 steps) on 16 vCPUs (AMD EPYC), summing to 3.5 min.", "r²SCAN+U single point with band energies, 3 runs (18 atoms, 192 k-points, bands at 34 k-points, spin-polarised): 21 to 30 s each on 16 vCPUs (AMD EPYC), summing to 73 s.", "Together these used 75 vCPU-minutes."]}}